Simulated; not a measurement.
{"formula": "Co4RuAl5", "space_group": "P4/mmm", "property": "magnetic ground state among collinear orders", "method": {"name": "r²SCAN", "program": "dft", "known_error": "On metals of V to Ni other than oxides and halides in our tests, it told rightly whether a magnet has a net moment or is an antiferromagnet in 82 of 96, made strong magnets' net moments 14% too large on average, and gave moments to 13 of 22 that have no magnetic order. Its competing phases and elements may have used any of our builds. Put on one zero, their energies agreed within 0.13 meV per atom in nine of ten, but about one magnetic run in fifty ended in another state."}, "notes": ["The moments are spins alone, and a site's is that within a sphere whose radius is about 0.4 of its atom's shortest bond.", "A label such as Co1 counts that element's sites, in the structure's order.", "r²SCAN puts the magnetic metals Cr, Fe and Co too low in energy beside many of their compounds, so one that has been made can seem unstable, most of all where that element is among its competing phases.", "Plain r²SCAN's moments in the antiferromagnetic metals that we tested were about right where the measured ones are large, but 1 to 2 μB too high where those are about 2 μB or less. Plain r²SCAN also gives moments, small or large, to many metals that have no magnetic order."], "caution": "Some of these results are doubtful; see the notes after them.", "structure": {"cell": {"a": 2.882, "c": 14.232}, "sites": [["Co", "2g", 0, 0, 0.2067], ["Co", "2g", 0, 0, 0.4021], ["Ru", "1a", 0, 0, 0], ["Al", "1d", 0.5, 0.5, 0.5], ["Al", "2h", 0.5, 0.5, 0.1059], ["Al", "2h", 0.5, 0.5, 0.3032]], "relaxed_in": "r²SCAN", "starting_structure": "a calculated one from the Alexandria database"}, "values": {"magnetic_order": "antiferromagnetic", "kind_of_order_is_decided_in_this_method": true, "net_moment_μB_per_formula_unit": 0.0, "site_moments_μB": {"Co1": [0.63, -0.63], "Co2": [0.65, -0.65]}, "list_of_orders": [{"order": "spins opposed in all of the Co1–Co2 pairs at 2.78 Å, all of the Co2–Co2 pairs at 2.79 Å, half of the Co1–Co1 pairs at 2.87 Å and none at 5.89 Å", "energy_meV_per_magnetic_atom": -14.0}, {"order": "the ground state's order (spins opposed in all of the Co1–Co2 pairs at 2.78 Å, all of the Co2–Co2 pairs at 2.79 Å, half of the Co1–Co1 pairs at 2.87 Å and all at 5.89 Å)", "energy_meV_per_magnetic_atom": -13.3}, {"order": "spins opposed in all of the Co1–Co2 pairs at 2.78 Å, none of the Co2–Co2 pairs at 2.79 Å, half of the Co1–Co1 pairs at 2.87 Å and none at 5.89 Å (0.5 μB on Co)", "energy_meV_per_magnetic_atom": -10.6}, {"order": "spins opposed in all of the Co1–Co2 pairs at 2.78 Å, none of the Co2–Co2 pairs at 2.79 Å, none of the Co1–Co1 pairs at 2.87 Å and none at 5.89 Å (0.4 μB on Co)", "energy_meV_per_magnetic_atom": 0}]}, "ground_state": {"method": "r²SCAN", "program": "dft", "energy_above_hull_meV_per_atom": 14}, "notes_on_the_results": {"notes": ["By their coarse meshes of k-points, the list's energies can be several meV off.", "Spins are opposed in all of the Co1–Co2 pairs at 2.78 Å and in all of the Co2–Co2 pairs at 2.79 Å.", "This is the lowest state found from 27 collinear starts. The list's distances and energies, per Co, are from rougher runs with fewer k-points, on the structure relaxed from parallel spins. With the two compared states relaxed and with the full k-points, this state lies 18.0 meV per Co below the state that parallel spins led to. The order that is lowest in the list ends 0.1 meV per Co above this one. Some spins of a parallel start turned over by themselves, so there is no relaxed parallel state to compare with. The list leaves out further states, from −9.7 up.", "In its magnetic order, a distortion strains the crystal by up to 1.0%, which is averaged out in the structure that is given."]}}